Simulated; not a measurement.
{"capacitor": "A film of tetragonal (P4mm) KNbO₃ (001), 17 cation planes thick, ending in KO, at the polar bulk's lattice, between VN(001) electrodes", "model": "It's a periodic stack at 0 K, which starts as one domain with abrupt, coherent interfaces, though the search may move their outermost anions. One slab of the electrode joins the film's top to the next image's bottom, which shorts the capacitor. The cell's area is 15.8 Å², each plane has 1 of the film's cations, and the electrodes are strained onto it. All but three planes at each face of the film move sideways as one, so in its middle the octahedra can't tilt, nor the film polarise in its plane. Each electrode is centred on the fourfold axis of a simple perovskite's cell, and the stack is held to whatever symmetry it has.", "method": "Plane-wave PAW DFT in VASP 6.6.1 at 520 eV, with 6 irreducible k-points, Gaussian smearing of 0.15 eV and no spin. For each face the learned potential PET-MAD proposed structures, from the registries that keep a simple perovskite's fourfold axis, at one orientation of the electrode. The whole stack's atoms and its third cell vector were then relaxed in r²SCAN+rVV10, with PET-MAD proposing the steps. Every other method is a single point on that structure. A barrier is the distance from the Fermi level to the film's band edge, extrapolated to its outermost cations along the straight line of the electrostatic potential at its middle's atoms, whose slope is the field. In a polar (001) fluorite that line is fitted with a tail from each face, which falls to 31% a plane, so its field is the one that the middle would have without the faces' distortions. r²SCAN+rVV10's edges are those of a crystal that repeats the film's middle, on a Γ-centred mesh and without spin–orbit coupling. Each other method's edges are those, moved by its difference from r²SCAN+rVV10 in the bulk. r²SCAN+rVV10, PBEsol, LDA and RPBE, whose gaps are too small, are each self-consistent in the whole stack. The values with HSE06's edges keep r²SCAN+rVV10's potential and Fermi level in the stack. The polarisation is the Berry phase of the crystal that repeats the middle, and the displacement field adds the electrons' response to the film's field, by PBEsol's optical permittivity. A layer's offset is null where it lacks a fifth or more of the bulk's anions. A contact is a pair within 1.2 times the sum of its covalent radii, and isn't a bond where anions lie between two metals.", "known_errors": "These ideal interfaces miss our marks against measured ones, which are rough, oxidised and full of defects. Our 52 barriers with HSE06's edges are a mean of 0.6 eV (28%) off, counting three that we couldn't calculate as wholly wrong, and their changes between electrodes 0.47 eV (94%), with 71% of signs right. In GaN the Fermi level always came out too near the valence band, by up to 1.2 eV. In our own tests, HSE06 in the whole stack differed from its edges alone by a mean of 0.15 eV, and by up to 0.7 (25%). An electrode twice as thick moved two stacks' barriers by up to 0.07 eV (3%), and Quantum ESPRESSO matched VASP's PBEsol barriers to a mean of 0.01 eV (under 1%). The barriers' changes on switching also miss our mark. Eight are a mean of 0.7 eV (130%) from measured ones, which is worse than guessing no change. SrRuO₃'s screening length on BaTiO₃ is 2.1 and 3.4 times two measured ones. An electrode twice as thick moved two stacks' changes by 0.05 eV (14 and 10%). Faces of nearly the same energy can have very different barriers, and the search can miss a lower one. Between HfO₂, Hf₀.₅Zr₀.₅O₂ and ZrO₂ on one electrode, beyond the usual shift between those films, 30% of the barriers differed by over 0.25 eV (14% of their mean), and the worst by 2.5 eV, which can reverse the change on switching. So such a difference may come from the face that was found, and not from the film or electrode.", "numerical_checks": "The relaxation took 47 DFT points, and left a largest force of 0.007 eV/Å. A single point with spin, repeated with a tighter tolerance as it hadn't settled, ended with moments of up to 1.14 µB, on V, and an energy 0.420 eV a cell lower. A finer k-mesh moves PBEsol's barriers by up to 0.046 eV (3.0% of its gap), and the voltage across the film from 0.003 to -0.002 V. Spin moves r²SCAN+rVV10's barriers by up to 0.006 eV (0.3% of its gap), and the voltage across the film from 0.002 to 0.006 V.", "doubts": ["Some of these results are doubtful; see the notes after them."], "the_film's_bulk": {"lattice": "stress-free", "atoms_in_its_cell": 5, "that_cell's_r²SCAN+rVV10_edges_A": [3.97, 3.97, 4.063], "angles_deg": [90.0, 90.0, 90.0], "gaps_eV": {"r²SCAN+rVV10": 1.98, "PBEsol": 1.55, "LDA": 1.53, "RPBE": 1.64, "TASK": 2.44, "HSE06": 2.91}, "the_polar_phase's_r²SCAN+rVV10_polarisation_across_the_film_uC_per_cm2": 37.8, "its_PBEsol_optical_permittivity": 5.02}, "the_electrodes": {"crystal": "rock-salt VN", "face": "VN(001)", "r²SCAN+rVV10_bulk_a_b_c_A": [4.097, 4.097, 4.097], "principal_strains_to_fit_the_film_percent": [-3.1, -3.1], "atomic_planes": 5, "atoms_in_its_first_plane": {"V": 2, "N": 2}}, "polarised_upwards": {"outcome": "Its polar displacements reverse part of the way across, and point inwards on both sides, so its polarisation and field are only means over two opposed domains.", "between_the_outermost_cation_planes_A": 32.12, "barriers_at_the_bottom_and_top_eV": {"HSE06's edges on r²SCAN+rVV10's line-up": {"for_electrons": [-0.32, -0.32], "for_holes": [3.17, 3.17]}, "r²SCAN+rVV10": {"for_electrons": [-0.55, -0.54], "for_holes": [2.46, 2.46]}, "PBEsol": {"for_electrons": [-0.58, -0.57], "for_holes": [2.07, 2.06]}, "LDA": {"for_electrons": [-0.58, -0.58], "for_holes": [2.04, 2.04]}, "RPBE": {"for_electrons": [-0.56, -0.56], "for_holes": [2.14, 2.14]}, "PBEsol_on_a_finer_k-mesh": {"for_electrons": [-0.53, -0.53], "for_holes": [2.02, 2.02]}, "r²SCAN+rVV10_with_spin": {"for_electrons": [-0.54, -0.54], "for_holes": [2.46, 2.46]}}, "r²SCAN+rVV10_in_the_middle": {"upward_polarisation_of_its_structure_at_no_field_uC_per_cm2": 1.6, "upward_displacement_field_uC_per_cm2": 1.6, "strain_across_the_film_percent": -0.8}, "r²SCAN+rVV10_cation_planes_from_the_bottom": {"height_A": [0.0, 1.99, 3.97, 6.07, 8.03, 10.11, 12.07, 14.09, 16.06, 18.04, 20.06, 22.01, 24.08, 26.04, 28.14, 30.12, 32.12], "cations'_offset_above_their_layer's_anions_A": [0.51, 0.25, 0.16, 0.19, 0.1, 0.13, 0.07, 0.05, 0.0, -0.04, -0.06, -0.12, -0.1, -0.19, -0.16, -0.25, -0.49], "that_offset_in_the_bulk_A": [0.11, 0.16, 0.11, 0.16, 0.11, 0.16, 0.11, 0.16, 0.11, 0.16, 0.11, 0.16, 0.11, 0.16, 0.11, 0.16, 0.11], "states_at_the_Fermi_level_per_eV_and_cation": [0.033, 0.34, 0.0049, 0.55, 0.0075, 0.65, 0.01, 0.94, 0.013, 0.98, 0.011, 0.71, 0.0082, 0.58, 0.0048, 0.32, 0.026], "cations'_mean_Bader_charge_e": [0.81, 2.72, 0.83, 2.8, 0.83, 2.81, 0.83, 2.8, 0.83, 2.79, 0.83, 2.8, 0.83, 2.79, 0.83, 2.72, 0.81]}, "r²SCAN+rVV10_interfaces": {"bottom": {"outermost_cations_to_the_electrode's_first_plane_A": 2.67, "that_plane's_buckling_A": 0.8, "outermost_non-metals'_heights_beyond_those_cations_A": {"O": [0.51]}, "contacts_from_the_film_to_the_electrode": [{"pair": "O–V", "per_nm2": 6.3, "shortest_and_mean_A": [1.69, 1.69]}, {"pair": "K–V", "per_nm2": 31.7, "shortest_and_mean_A": [2.99, 3.45]}], "Bader_charge_of_the_electrode's_nearer_half_e_per_nm2": 2.72, "outermost_non-metals'_mean_Bader_charges_e": {"O": -1.08}, "search": "Of 4 structures relaxed on PET-MAD, no other was distinct and low enough to try in DFT."}, "top": {"outermost_cations_to_the_electrode's_first_plane_A": 2.65, "that_plane's_buckling_A": 0.82, "outermost_non-metals'_heights_beyond_those_cations_A": {"O": [0.49]}, "contacts_from_the_film_to_the_electrode": [{"pair": "O–V", "per_nm2": 6.3, "shortest_and_mean_A": [1.69, 1.69]}, {"pair": "K–V", "per_nm2": 31.7, "shortest_and_mean_A": [3.0, 3.44]}], "Bader_charge_of_the_electrode's_nearer_half_e_per_nm2": 2.78, "outermost_non-metals'_mean_Bader_charges_e": {"O": -1.08}, "search": "Of 4 structures relaxed on PET-MAD, no other was distinct and low enough to try in DFT."}}, "r²SCAN+rVV10_structure": {"formula": "K9O25Nb8V10N10", "cell_A": [[3.97, 0.0, 0.0], [0.0, 3.97, 0.0], [0.0, 0.0, 45.991]], "atoms_x_y_z_A": "V 1.98 0.00 -4.89; V 0.00 1.98 -4.89; N 0.00 0.00 -4.86; N 1.98 1.98 -4.82; V 0.00 0.00 -2.99; N 1.98 0.00 -2.74; N 0.00 1.98 -2.74; V 1.98 1.98 -2.20; O 1.98 1.98 -0.51; K 0.00 0.00 0.00; O 1.98 0.00 1.74; O 0.00 1.98 1.74; Nb 1.98 1.98 1.99; O 1.98 1.98 3.81; K 0.00 0.00 3.97; O 1.98 0.00 5.88; O 0.00 1.98 5.88; Nb 1.98 1.98 6.07; O 1.98 1.98 7.93; K 0.00 0.00 8.03; O 1.98 0.00 9.98; O 0.00 1.98 9.98; Nb 1.98 1.98 10.11; O 1.98 1.98 12.00; K 0.00 0.00 12.07; O 1.98 0.00 14.04; O 0.00 1.98 14.04; Nb 1.98 1.98 14.09; K 0.00 0.00 16.06; O 1.98 1.98 16.06; Nb 1.98 1.98 18.04; O 1.98 0.00 18.08; O 0.00 1.98 18.08; K 0.00 0.00 20.06; O 1.98 1.98 20.11; Nb 1.98 1.98 22.01; O 1.98 0.00 22.13; O 0.00 1.98 22.13; K 0.00 0.00 24.08; O 1.98 1.98 24.18; Nb 1.98 1.98 26.04; O 1.98 0.00 26.22; O 0.00 1.98 26.22; K 0.00 0.00 28.14; O 1.98 1.98 28.30; Nb 1.98 1.98 30.12; O 1.98 0.00 30.37; O 0.00 1.98 30.37; K 0.00 0.00 32.12; O 1.98 1.98 32.61; V 1.98 1.98 34.29; N 1.98 0.00 34.83; N 0.00 1.98 34.83; V 0.00 0.00 35.11; N 1.98 1.98 36.87; V 1.98 0.00 36.94; V 0.00 1.98 36.94; N 0.00 0.00 37.03; V 1.98 1.98 38.97; N 1.98 0.00 39.03; N 0.00 1.98 39.03; V 0.00 0.00 39.17"}}, "notes_on_the_results": {"doubts": ["In this stack, the film didn't keep its starting state throughout. Its polar displacements reverse part of the way across, and point inwards on both sides, so its polarisation and field are only means over two opposed domains.", "In this stack, in r²SCAN+rVV10 a band edge at a face is past the Fermi level, so carriers have spilled into the film and fill its middle. ", "In this stack, the potential in the film's middle strays 0.17 eV (rms) from a straight line, so its field and barriers are rough."]}, "run_times": ["r²SCAN+rVV10 relaxation of the film's bulk crystal in VASP (5 atoms): 540 s on 32 vCPUs (AMD EPYC).", "r²SCAN+rVV10, PBEsol, LDA, RPBE, TASK band edges of the film's bulk crystal in VASP (5 atoms): 44 s on 32 vCPUs (AMD EPYC).", "HSE06 band edges of the film's bulk crystal in VASP (5 atoms): 736 s on 32 vCPUs (AMD EPYC).", "r²SCAN+rVV10 Berry phases and PBEsol optical permittivity of the film's bulk crystal in VASP (5 atoms): 486 s on 32 vCPUs (AMD EPYC).", "r²SCAN+rVV10 relaxation of an electrode's bulk crystal in VASP (8 atoms): 736 s on 16 vCPUs (AMD EPYC).", "search for an interface's structure with the learned potential PET-MAD, 2 runs (37 atoms): 36 to 151 s each on 8 vCPUs (AMD EPYC, Intel Xeon).", "first relaxation of a capacitor with the learned potential PET-MAD (62 atoms): 29 s on 8 vCPUs (AMD EPYC).", "r²SCAN+rVV10 relaxation of a capacitor in VASP, with steps from PET-MAD, 6 runs (62 atoms): 806 to 3,558 s each on 32 vCPUs (AMD EPYC, Intel Xeon).", "r²SCAN+rVV10 single point of a capacitor in VASP, with Bader charges by critic2, 3 runs (62 atoms): 320 to 629 s each on 32 vCPUs (AMD EPYC, Intel Xeon).", "PBEsol, LDA, RPBE single points of a capacitor in VASP (62 atoms): 433 s on 32 vCPUs (Intel Xeon).", "PBEsol single point of a capacitor in VASP (62 atoms): 254 s on 32 vCPUs (AMD EPYC).", "r²SCAN+rVV10 single point of a capacitor with spin in VASP (62 atoms): 843 s on 32 vCPUs (Intel Xeon).", "tighter r²SCAN+rVV10 single point of a capacitor with spin in VASP (62 atoms): 5,909 s on 32 vCPUs (Intel Xeon).", "single points of a capacitor in VASP, with no result: 444 s on 32 vCPUs (AMD EPYC).", "r²SCAN+rVV10 band edges and Berry phase of a crystal that repeats the film's middle in VASP (5 atoms): 107 s on 32 vCPUs (AMD EPYC)."]}